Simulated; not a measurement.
{"formula": "MnFe2B4", "space_group": "Immm", "property": "plasma frequency and Fermi velocity", "method": {"name": "r²SCAN", "program": "The DFT code and BoltzTraP2 26.3.1", "known_error": "In our tests on 28 metals, its plasma frequencies missed the measured ones by 13% in the median and were mostly too high, most of all in the magnets Fe and FeSn, at 1.7 and 2.6 times the measured."}, "notes": ["BoltzTraP2 interpolated the bands from 1453 irreducible k-points. The sums over the Fermi surface are at 300 K, without spin–orbit coupling. The plasma frequency is Drude's, unscreened. All electrons are taken to have one mean free path λ, which isn't calculated. Correlations that make electrons heavier are left out.", "These are the figures of the magnetic order that is given, and can change much with that order.", "The remaining notes are on the crystal's structure and ground state.", "r²SCAN puts the magnetic metals Cr, Fe and Co too low in energy beside many of their compounds, so one that has been made can seem unstable, most of all where that element is among its competing phases.", "r²SCAN can give a metal moments that are too large, or that the real one lacks, and can choose the wrong order."], "caution": "The crystal's structure or ground state is in some doubt; see the notes after the results.", "structure": {"cell": {"a": 2.916, "b": 2.962, "c": 12.841}, "sites": [["Mn", "2a", 0, 0, 0], ["Fe", "4j", 0.5, 0, 0.3146], ["B", "4i", 0, 0, 0.4327], ["B", "4j", 0.5, 0, 0.1422]], "relaxed_in": "r²SCAN", "starting_structure": "a calculated one from the Alexandria database"}, "values": {"plasma_frequency_eV": 2.68, "rms_fermi_velocity_1e5_m_per_s": 3.0, "resistivity_times_mean_free_path_1e-16_ohm_m2": 21.9, "lowest_plasma_frequency_eV": 2.01, "highest_plasma_frequency_eV": 3.26, "resistivity_times_mean_free_path_along_best_axis_1e-16_ohm_m2": 15.7, "resistivity_times_mean_free_path_along_worst_axis_1e-16_ohm_m2": 34.1}, "ground_state": {"method": "r²SCAN", "program": "dft", "energy_above_hull_meV_per_atom": 31, "magnetic_order": "antiferromagnetic"}, "notes_on_the_results": {"notes": ["The plasma frequency is 3.26 eV along a, 2.60 along b and 2.01 along c, with a root mean square of 2.68.", "The resistivity times λ is 15.7 × 10⁻¹⁶ Ω m² along a, 22.8 along b and 34.1 along c, with a harmonic mean of 21.9.", "The remaining notes are on the crystal's structure and ground state.", "In its magnetic order, a distortion strains the crystal by up to 0.3% and shifts atoms by up to 0.03 Å, which is averaged out in the structure that is given."]}, "run_times": {"this_property": ["r²SCAN single point with band energies, 6 runs (14 atoms, 972 k-points, spin-polarised): from 23 s (bands at 205 k-points) to 37 s (bands at 727 k-points) on 16 vCPUs (AMD EPYC), summing to 3.0 min.", "BoltzTraP2, band interpolation and Boltzmann transport, 3 runs (14 atoms, 12 bands): from 6 s (205 irreducible k-points) to 15 s (1,453 irreducible k-points) on 4 vCPUs (AMD EPYC), summing to 28 s.", "Together these used 50 vCPU-minutes."]}}